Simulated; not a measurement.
{"formula": "Ca2AlF7", "space_group": "Pnma", "property": "refractive index and optical absorption", "method": {"name": "r²SCAN by independent particles, moved to HSE06's gap, without excitons, local fields, phonons or spin–orbit coupling", "program": "dft", "known_error": "In our tests on 54 crystals with direct gaps over 1.2 eV, it missed the refractive index measured below the gap by 3% on average, while Abbe numbers were about a quarter too high, and absorption near the edge was often only half the measured."}, "notes": ["The onsets rest on HSE06's gap, which is too narrow in such halides, and leave out excitons, which lower a real edge and so take back part of that error. In our tests on five, that gap lay from 1.5 eV under the measured edge of absorption to 0.3 above it.", "The remaining notes are on the crystal's structure and ground state.", "The gap of a halide in r²SCAN is typically 25 to 35% too narrow, by our tests."], "structure": {"cell": {"a": 7.677, "b": 6.987, "c": 9.525}, "sites": [["Ca", "4c", 0.1161, 0.25, 0.2415], ["Ca", "4c", 0.3044, 0.25, 0.8936], ["Al", "4c", 0.3118, 0.25, 0.5564], ["F", "4c", 0.0331, 0.25, 0.0088], ["F", "4c", 0.0967, 0.25, 0.6263], ["F", "4c", 0.374, 0.25, 0.1281], ["F", "8d", 0.1294, 0.5712, 0.1853], ["F", "8d", 0.2485, 0.5736, 0.9246]], "relaxed_in": "r²SCAN", "starting_structure": "a measured one from the Crystallography Open Database"}, "values": {"refractive_index_at_long_wavelengths": 1.42, "electronic_permittivity": 2.01, "refractive_index_at_589_nm": 1.42, "refractive_index_at_589_nm_by_polarisation": {"along a": 1.42, "along b": 1.42, "along c": 1.43}, "birefringence_at_long_wavelengths": 0.014, "birefringence_at_589_nm": 0.015, "abbe_number": 120, "onset_of_direct_absorption_at_1_per_μm_eV": 9.88, "onset_above_band_gap_eV": 0.27, "onset_of_direct_absorption_at_10_per_μm_eV": 10.56, "direct_absorption_at_589_nm_per_μm": 0, "efficiency_of_an_ideal_solar_cell_0.5_μm_thick_by_direct_absorption_percent": 0.0}, "ground_state": {"method": "r²SCAN", "program": "dft", "energy_above_hull_meV_per_atom": 1, "magnetic_order": "none"}, "notes_on_the_results": {"notes": ["Every transition is moved up by 1.43 eV, which makes the least direct gap 9.60 eV, as in HSE06. That is also its band gap.", "The transition across r²SCAN's least direct gap, at Γ, is forbidden or nearly so: its Kane energy 2|p|²/m is under 0.01 eV. The first transition at that point whose mean Kane energy is 1 eV or more lies 0.29 eV higher.", "Some polarisation reaches 1 per μm at 9.82 eV, and at 9.93 eV all of them do, a spread of 0.11 eV. By axis, it is first reached at 9.93 eV along a, 9.88 eV along b and 9.82 eV along c.", "Up to 17 eV, the mean ε₂, smoothed, has a peak of 2.6 at 13.0 eV."]}, "run_times": {"this_property": ["HSE06 single point (40 atoms, 12 k-points): 18 s on 16 vCPUs (AMD EPYC).", "r²SCAN single point with independent-particle optics (40 atoms, 36 k-points, 176 empty bands): 17 min on 4 vCPUs (AMD EPYC).", "r²SCAN single point with independent-particle optics (40 atoms, 36 k-points, 1 k-point for the optics, 132 empty bands): 24 s on 16 vCPUs (AMD EPYC).", "Together these used 80 vCPU-minutes."]}}